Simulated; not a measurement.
{"formula": "Ag2ScTi2S6", "space_group": "P-31m", "property": "altermagnetism and spin splitting", "method": {"name": "r²SCAN", "program": "dft", "known_error": "Its classing of a given order agreed with a second analysis for all 137 antiferromagnets in our tests, so it is as sure as the calculated order and structure."}, "notes": ["The remaining notes are on the crystal's structure and ground state.", "Without a U, r²SCAN can turn an insulating sulfide or selenide with moments into a metal, as r²SCAN did GaV₄S₈ in our tests, though most such metals had no gap in HSE06 either."], "caution": "The crystal's structure or ground state is in some doubt; see the notes after the results.", "structure": {"cell": {"a": 6.182, "c": 6.459}, "sites": [["Ag", "2c", "1/3", "2/3", 0], ["Sc", "1b", 0, 0, 0.5], ["Ti", "2d", "1/3", "2/3", 0.5], ["S", "6k", 0.3422, 0, 0.2808]], "relaxed_in": "r²SCAN", "starting_structure": "a calculated one from the Alexandria database"}, "values": {"is_altermagnet": false}, "ground_state": {"method": "r²SCAN", "program": "dft", "energy_above_hull_meV_per_atom": 47, "magnetic_order": "antiferromagnetic"}, "notes_on_the_results": {"notes": ["In the calculated order, spins are parallel out to 6.18 Å, and opposed in all of the Ti–Ti pairs at 6.46 Å and in none at 7.14 Å. The real crystal's pattern can be another.", "It isn't an altermagnet, since a translation takes one spin's atoms to the other's, which makes the two spins' bands the same at every k-point. None of the orders that were searched is one.", "The remaining notes are on the crystal's structure and ground state.", "DFT often gives a metal weak moments that the real one lacks, so this one's may not be real.", "The ground state's Fermi level lies about 0.3 eV above a gap of about 0.6 eV, with 2 electrons between them for every 22 atoms."]}}